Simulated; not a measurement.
{"formula": "AuZr2S4", "space_group": "Fd-3m", "property": "electric field gradients and quadrupole couplings", "method": {"name": "r²SCAN", "program": "dft", "known_error": "In our tests on 74 crystals, 83 quadrupole couplings of various elements lay typically 10% from the measured ones, and within 25% four times in five, though small ones can be far off."}, "notes": ["The gradients are for atoms at rest. Vzz is the tensor's principal value of largest size. A coupling is the size of eQVzz/h, for the isotope's tabulated quadrupole moment Q (Stone, IAEA, INDC(NDS)-0833, 2021).", "Spin–orbit coupling is left out, which can move the gradients at and beside Au. In our tests it moved some heavy elements' by next to nothing, and Bi's in Bi₂Se₃ by over half."], "caution": "Some of these results are doubtful; see the notes after them.", "values": {"sites": {"Au": {"Vzz_1e21_V_per_m2": 0.0}, "Zr": {"Vzz_1e21_V_per_m2": 0.56, "asymmetry": 0.0, "isotope": "91Zr", "quadrupole_coupling_size_MHz": 2.37, "highest_NQR_line_MHz": 0.711}, "S": {"Vzz_1e21_V_per_m2": 4.68, "asymmetry": 0.0, "Vzz_axis": "along ⟨111⟩ (towards a neighbouring Au)", "isotope": "33S", "quadrupole_coupling_size_MHz": 7.85, "highest_NQR_line_MHz": 3.92}}}, "structure": {"origin_choice": 2, "cell": {"a": 10.67}, "sites": [["Au", "8a", 0.125, 0.125, 0.125], ["Zr", "16d", 0.5, 0.5, 0.5], ["S", "32e", 0.2576, 0.2576, 0.2576]], "relaxed_in": "r²SCAN", "starting_structure": "a guess, made by putting other elements into another crystal's structure, and relaxing or resizing it with learned potentials"}, "ground_state": {"method": "r²SCAN", "program": "dft", "energy_above_hull_meV_per_atom": 136, "magnetic_order": "none"}, "notes_on_the_results": {"notes": ["Among the atoms of S, Vzz lies along 4 different directions.", "By Löwdin's projections, S's p orbital along the axis of Vzz holds 1.55 electrons, and the two across it 1.59 each on average. These counts move charge from anions to cations, so they compare only between sites with like neighbours, and to about 0.03 electron. In our tests an imbalance of under 0.2 electron followed the gradient poorly.", "At Zr, a coarser mesh of k-points may change the gradient by up to a quarter, or by 0.04 × 10²¹ V/m² where it is small."]}, "run_times": {"this_property": ["r²SCAN single point with electric field gradients, 2 runs (14 atoms): 24 s (7×7×7 k-mesh) and 36 s (9×9×9 k-mesh) on 4 vCPUs (Intel Xeon).", "r²SCAN single point (14 atoms, 7×7×7 k-mesh): 28 s on 4 vCPUs (Intel Xeon).", "Together these used 5.9 vCPU-minutes."]}}